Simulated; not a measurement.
{"formula": "C2H8N2O7V2Zn2", "space_group": "P2_1", "property": "refractive index and optical absorption", "method": {"name": "r²SCAN+U+rVV10 by independent particles, moved to HSE06's gap, without excitons, local fields, phonons or spin–orbit coupling", "program": "dft", "known_error": "In our tests on 54 crystals with direct gaps over 1.2 eV, it missed the refractive index measured below the gap by 3% on average, while Abbe numbers were about a quarter too high, and absorption near the edge was often only half the measured."}, "notes": ["The onsets share the error of HSE06's gap. In our tests on 35 oxides of early transition metals to which it gave over 4 eV, HSE06's gap was always wider than the measured one, mostly an edge of absorption, by 1.0 eV on average.", "Coordinates of k are in the reciprocal axes of the conventional cell.", "The remaining notes are on the crystal's structure and ground state.", "In our tests on oxides, the gap in r²SCAN with a U missed measured ones by 0.5 eV on average, and was about as often too wide as too narrow."], "structure": {"cell": {"a": 7.017, "b": 8.502, "c": 8.087, "beta": 111.64}, "sites": [["N", "2a", 0.0341, 0, 0.3642], ["N", "2a", 0.4139, 0.2883, 0.9686], ["H", "2a", 0.0368, 0.6038, 0.6281], ["H", "2a", 0.0456, 0.2691, 0.723], ["H", "2a", 0.1241, 0.9701, 0.4913], ["H", "2a", 0.1951, 0.3502, 0.609], ["H", "2a", 0.2104, 0.4702, 0.9687], ["H", "2a", 0.3244, 0.1893, 0.9479], ["H", "2a", 0.3838, 0.5149, 0.8628], ["H", "2a", 0.483, 0.7698, 0.0915], ["Zn", "2a", 0.2248, 0.0339, 0.2326], ["Zn", "2a", 0.4562, 0.8138, 0.7674], ["V", "2a", 0.024, 0.8971, 0.8048], ["V", "2a", 0.3855, 0.632, 0.3974], ["C", "2a", 0.1223, 0.3757, 0.7047], ["C", "2a", 0.2837, 0.4239, 0.881], ["O", "2a", 0.1201, 0.2651, 0.1447], ["O", "2a", 0.1425, 0.5406, 0.3431], ["O", "2a", 0.1574, 0.8044, 0.6949], ["O", "2a", 0.19, 0.9879, 0.9875], ["O", "2a", 0.356, 0.811, 0.3116], ["O", "2a", 0.4739, 0.0263, 0.6915], ["O", "2a", 0.4913, 0.1422, 0.3706]], "relaxed_in": "r²SCAN+U+rVV10 (U = 1 eV on V)", "starting_structure": "a measured one from the Crystallography Open Database"}, "values": {"refractive_index_at_long_wavelengths": 1.88, "electronic_permittivity": 3.52, "refractive_index_at_589_nm": 1.92, "refractive_index_at_589_nm_by_polarisation": {"at 40° from c": 1.89, "at 19° from a": 1.91, "along b": 1.96}, "birefringence_at_long_wavelengths": 0.056, "birefringence_at_589_nm": 0.061, "abbe_number": 28, "onset_of_direct_absorption_at_1_per_μm_eV": 4.72, "onset_above_band_gap_eV": 0.04, "onset_of_direct_absorption_at_10_per_μm_eV": 4.81, "direct_absorption_at_589_nm_per_μm": 0, "efficiency_of_an_ideal_solar_cell_0.5_μm_thick_by_direct_absorption_percent": 0.0}, "ground_state": {"method": "r²SCAN+U+rVV10", "program": "dft", "energy_above_hull_meV_per_atom": 89, "magnetic_order": "none"}, "notes_on_the_results": {"notes": ["Every transition is moved up by 1.24 eV, which makes the least direct gap 4.72 eV, as in HSE06. The band gap in HSE06 is 4.68 eV, and without phonons nothing is absorbed between the two.", "The transition across r²SCAN+U+rVV10's least direct gap, at the zone-boundary point k = (0.5, 0, 0), is weak: its Kane energy 2|p|²/m is 0.03 eV, as a mean over polarisations. The first transition at that point whose mean Kane energy is 1 eV or more lies 2.17 eV higher. But absorption is strong just above that gap, so the transition across the least direct gap doesn't describe the edge.", "The polarisations' onsets lie close together: their spread, from where one reaches 1 per μm to where all do, is 0.07 eV.", "Up to 12 eV, the mean ε₂, smoothed, has peaks of 3.5 at 6.3 eV, 3.9 at 7.7 eV, 3.1 at 9.4 eV and 2.7 at 10.0 eV."]}, "run_times": {"this_property": ["HSE06 single point with band energies (46 atoms, 20 k-points, bands at 6 k-points): 92 s on 16 vCPUs (AMD EPYC).", "r²SCAN+U+rVV10 single point with independent-particle optics, 2 runs (46 atoms, 90 k-points): 97 s (1 k-point for the optics, 85 empty bands) and 32 min (130 empty bands) on 16 vCPUs (AMD EPYC).", "Together these used 9.4 vCPU-hours."]}}